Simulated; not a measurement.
{"formula": "MgNbZn6", "space_group": "P4/mmm", "property": "relaxed structure and formation energy", "method": {"name": "r²SCAN", "program": "dft", "known_error": "On alloys and other crystals with few anions or none in our tests, it missed measured formation enthalpies by 0.05 eV per atom and volumes by 1.5% on average. Its competing phases and elements may have used any of our builds. Put on one zero, their energies agreed within 0.13 meV per atom in nine of ten, but about one magnetic run in fifty ended in another state."}, "notes": ["A learned potential took the relaxation's first steps, and DFT finished it. No distortion of lower symmetry was looked for, except any that an order of spins or orbitals brings, so the crystal may be unstable against one.", "The hull is built from a list of measured and predicted phases of these elements, in the same method. Most of those were relaxed by a learned potential and then loosely by DFT, which in a few left the potential's cell as it was.", "In our tests the cohesive energies of 22 transition metals missed by 0.4 eV per atom on average, and a compound carries its elements' errors in proportion.", "The states at the Fermi level are averaged over about 0.1 eV.", "A label such as Zn1 counts that element's sites, in the structure's order.", "The formation energy is relative to hcp Mg, bcc Nb and hcp Zn.", "Our list of phases has no other structure of this formula, so none was compared."], "values": {"formation_energy_eV_per_atom": -0.074, "energy_above_hull_meV_per_atom": 90, "cohesive_energy_eV_per_atom": 2.2, "band_gap_eV": 0.0, "states_at_fermi_level_per_eV_per_atom": 0.48, "unenhanced_sommerfeld_coefficient_mJ_per_K2_per_mol_of_atoms": 1.13, "density_g_per_cm3": 6.94, "volume_Å3_per_atom": 15.24, "magnetic_order": "none", "dimensions_of_bonding": 3, "is_polar": false, "nearest_neighbours_Å": {"Nb–Zn": 2.76, "Zn–Zn": 2.76, "Mg–Zn": 2.79}, "neighbours": {"Mg": "12 Zn (8 at 2.79 and 4 at 2.80 Å) [cuboctahedron]", "Nb": "12 Zn (8 at 2.76 and 4 at 2.80 Å) [cuboctahedron]", "Zn1": "8 Zn at 2.79 Å and 4 Mg at 2.80 Å [cuboctahedron]", "Zn2": "8 Zn at 2.76 Å and 4 Nb at 2.80 Å [cuboctahedron]", "Zn3": "2 Nb at 2.76 Å, 8 Zn (2 at 2.76, 2 at 2.79 and 4 at 2.80 Å) and 2 Mg at 2.79 Å [cuboctahedron]"}, "shortest_distances_of_other_pairs_Å": {"Mg–Nb": 3.89, "Mg–Mg": 3.96, "Nb–Nb": 3.96}, "lowest_mixture_of_other_formulas": [{"formula": "NbZn3", "space_group": "Pm-3m", "share_of_atoms": 0.5, "formation_energy_eV_per_atom": -0.203, "structure_is_from": "the Materials Project"}, {"formula": "MgZn2", "space_group": "P6_3/mmc", "share_of_atoms": 0.268, "formation_energy_eV_per_atom": -0.165, "structure_is_from": "the Materials Project"}, {"formula": "Mg2Zn11", "space_group": "Pm-3", "share_of_atoms": 0.232, "formation_energy_eV_per_atom": -0.084, "structure_is_from": "the Materials Project"}], "energy_above_that_mixture_meV_per_atom": 90}, "structure": {"cell": {"a": 3.959, "c": 7.778}, "sites": [["Mg", "1a", 0, 0, 0], ["Nb", "1b", 0, 0, 0.5], ["Zn", "1c", 0.5, 0.5, 0], ["Zn", "1d", 0.5, 0.5, 0.5], ["Zn", "4i", 0, 0.5, 0.2529]], "relaxed_in": "r²SCAN", "before_relaxation": {"source": "a calculated one from the Alexandria database", "space_group": "P4/mmm", "cell": {"a": 3.913, "c": 8.283}, "sites": [["Mg", "1a", 0, 0, 0], ["Nb", "1b", 0, 0, 0.5], ["Zn", "1c", 0.5, 0.5, 0], ["Zn", "1d", 0.5, 0.5, 0.5], ["Zn", "4i", 0, 0.5, 0.2549]]}}, "notes_on_the_results": {"notes": ["No lower state came from starting with parallel or opposed spins. The first, coarse run had moments, which died in the relaxation."]}, "run_times": {"relaxation_and_ground_state": ["The learned potential PET-MAD, first guess at the structure, which DFT may not use (8 atoms): 14 s on 4 vCPUs (AMD EPYC).", "r²SCAN single point, 12 runs: from 6 s (8 atoms, 384 k-points, light settings) to 25 s (16 atoms, 147 k-points, spin-polarised, light settings) on 4 vCPUs (Intel Xeon), summing to 2.8 min.", "r²SCAN single point (16 atoms, 192 k-points, spin-polarised, light settings): 14 s on 16 vCPUs (Intel Xeon).", "r²SCAN relaxation, 2 runs (8 atoms, 294 k-points, spin-polarised, 5 steps): 5 to 10 s each on 16 vCPUs.", "r²SCAN single point with band energies (8 atoms, 384 k-points, bands at 186 k-points): 26 s on 4 vCPUs (Intel Xeon).", "Together these used 22 vCPU-minutes."]}}